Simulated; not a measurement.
{"formula": "Fe4Ni7Ir", "space_group": "P-1", "property": "Mössbauer parameters", "of": {"nucleus": "193Ir"}, "method": {"name": "r²SCAN", "program": "dft", "known_error": "These runs use the DFT code's usual PAW data, as the ground state did."}, "notes": ["The hyperfine field rests on the calculated magnetic order, leaves out its orbital and dipolar parts, which can be as large, and isn't given as a value. It has hardly been tested at this nucleus, and may be several times off.", "Spin–orbit coupling is left out, which can move the gradients at and beside Ir. In our tests it moved some heavy elements' by next to nothing, and Bi's in Bi₂Se₃ by over half.", "The gradients are those of the magnetic state, whose order, uneven filling of the orbitals or slight distortion can give a site a gradient or an asymmetry that the structure's symmetry forbids.", "The remaining notes are on the crystal's structure and ground state.", "r²SCAN puts the magnetic metals Cr, Fe and Co too low in energy beside many of their compounds, so one that has been made can seem unstable, most of all where that element is among its competing phases.", "r²SCAN can give a metal moments that are too large, or that the real one lacks, and can choose the wrong order."], "values": {"sites": {"Ir": {"isomer_shift_mm_per_s": 1.0, "quadrupole_splitting_mm_per_s": -0.6, "Vzz_1e21_V_per_m2": -3.88, "asymmetry": 0.23, "Vzz_axis": "at 78° to its shortest bond (to Ni)", "contact_hyperfine_field_T": null}}}, "structure": {"cell": {"a": 4.385, "b": 5.051, "c": 6.669, "alpha": 112.35, "beta": 90.57, "gamma": 90.2}, "sites": [["Fe", "2i", 0.1675, 0.5936, 0.6669], ["Fe", "2i", 0.3452, 0.6865, 0.3359], ["Ni", "1a", 0, 0, 0], ["Ni", "2i", 0.1647, 0.0805, 0.6625], ["Ni", "2i", 0.3339, 0.1754, 0.3351], ["Ni", "2i", 0.4941, 0.2445, 0.0025], ["Ir", "1c", 0, 0.5, 0]], "relaxed_in": "r²SCAN", "starting_structure": "a calculated one from the Alexandria database"}, "ground_state": {"method": "r²SCAN", "program": "dft", "energy_above_hull_meV_per_atom": 80, "magnetic_order": "ferromagnetic"}, "notes_on_the_results": {"notes": ["The parameters are for atoms at rest. Velocities are for the γ ray of 73 keV. The splitting has the sign of eQVzz, for the ground level's tabulated quadrupole moment Q of +751 mb (Stone, IAEA, INDC(NDS)-0833, 2021).", "At Ir the calculation gives a contact hyperfine field of −91.1 T, counted as positive along the crystal's net spin moment.", "By Löwdin's projections in the DFT code, Ir's d orbitals hold 8.17 electrons, and dxy + dx²−y² − (dxz + dyz)/2 − dz² is −0.07, with z along the axis of Vzz. These counts move charge from anions to cations, so they compare only between sites with like neighbours, and to about 0.03 electron. A positive imbalance makes Vzz more positive, but uneven p orbitals, which aren't counted, often outweigh it.", "The isomer shift is against Ir metal, from the density at the nucleus by a straight line that is fitted to the measured shifts of 7 sites. So few sites make the known error itself unsure, and five of them are complex ions, which we calculated in salts of our own choice."]}, "run_times": {"this_property": ["r²SCAN single point with electric field gradients (12 atoms, 1,400 k-points, spin-polarised): 4.5 min on 16 vCPUs (Intel Xeon).", "r²SCAN single point with electric field gradients on a coarser k-mesh as a check (12 atoms, 672 k-points, spin-polarised): 3.4 min on 16 vCPUs (Intel Xeon).", "r²SCAN single point (12 atoms, 672 k-points, spin-polarised): 3.4 min on 16 vCPUs (AMD EPYC).", "Together these used 3.0 vCPU-hours."]}}